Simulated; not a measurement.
{"formula": "La2Pt6AlGe", "space_group": "C2/m", "property": "orbital make-up of the electronic states", "method": {"name": "r²SCAN, with Löwdin's projections of the states", "program": "our DFT code", "known_error": "In our tests on 61 crystals, our DFT code and VASP agreed within 0.05 eV on a centre and 1 point on a share nine times in ten, but another choice of orbitals often changes a share by 10 to 60% of itself, and typically moves a centre by 0.1 eV, or by 0.3 for an early metal's d and 0.7 for a metal's p."}, "notes": ["Our DFT code projects the states on free atoms' orbitals, made orthogonal by Löwdin's method, and our own script averages over energy, so counts and shares are approximate.", "A shell's centre is the mean energy of the middle 80% of its filled states, over all its element's atoms, and its marks are the means around their 10% and 90% points. Its count includes its share of the bonds, so a formally empty shell has one too.", "Energies are from the Fermi level, and states are counted down to −12 eV, or −17 for La 5d, Al 3p, Ge 4s and Ge 4p. A shell may have gaps between its marks, so its centre is a mean and needn't be a level. Weight in a distant band can pull a mark far out, and the centre too.", "Densities of states are of both spins, and are converged to about 5%, except beside narrow peaks and in dips. Those at the Fermi level are averaged over about 0.1 eV, so beside a steep edge they take in its tail.", "The rest of the states lies in shells that aren't named, such as most elements' outer s, or in no orbital, as between the atoms. Most metals' empty p shells aren't projected on, so their neighbours' counts and shares take in part of that weight.", "The d shell of La is wide enough to take in part of the neighbours' states, so its weight in the filled states and at the Fermi level can be too high.", "The f shell of La is empty in the free atom, so its count is mixed in from other states, and its weight in the filled states and at the Fermi level depends much on the projection.", "These states are calculated without spin–orbit coupling, which would split Pt 5d."], "structure": {"cell": {"a": 11.979, "b": 5.487, "c": 8.426, "beta": 132.38}, "sites": [["La", "4i", 0.2526, 0, 0.799], ["Pt", "4i", 0.248, 0, 0.3822], ["Pt", "8j", 0.0047, 0.2514, 0.2528], ["Al", "2a", 0, 0, 0], ["Ge", "2d", 0, 0.5, 0.5]], "relaxed_in": "r²SCAN", "starting_structure": "a calculated one from the Alexandria database"}, "values": {"filled_shells": {"La 5d": {"electrons_per_atom": 1.8, "centre_eV": -3.17, "lower_mark_eV": -6.0, "upper_mark_eV": -0.7}, "La 4f": {"electrons_per_atom": 0.2, "centre_eV": -2.4, "lower_mark_eV": -4.8, "upper_mark_eV": -0.5}, "Pt 5d": {"electrons_per_atom": 9.0, "centre_eV": -3.52, "lower_mark_eV": -5.5, "upper_mark_eV": -1.7}, "Al 3p": {"electrons_per_atom": 2.1, "centre_eV": -3.72, "lower_mark_eV": -6.7, "upper_mark_eV": -0.9}, "Ge 4s": {"electrons_per_atom": 1.4, "centre_eV": -9.84, "lower_mark_eV": -11.0, "upper_mark_eV": -3.6}, "Ge 4p": {"electrons_per_atom": 2.9, "centre_eV": -4.24, "lower_mark_eV": -7.3, "upper_mark_eV": -0.9}}, "states_at_the_fermi_level_per_eV_per_atom": 0.32, "mean_states_per_eV_per_atom_in_ranges_from_the_fermi_level": {"−1.5 to 0 eV": 0.42, "−0.3 to 0 eV": 0.3, "0 to 0.3 eV": 0.48, "0 to 1.5 eV": 0.53}, "shares_at_the_fermi_level_percent": {"Pt 5d": 31, "La 5d": 20, "Ge 4p": 13, "Al 3p": 8, "La 4f": 3, "Ge 4s": 1, "the rest": 23}, "states_at_the_fermi_level_per_eV_per_atom_of_its_element": {"La 5d": 0.32, "La 4f": 0.046, "Pt 5d": 0.17, "Al 3p": 0.25, "Ge 4s": 0.036, "Ge 4p": 0.41}}, "ground_state": {"method": "r²SCAN", "program": "our DFT code", "energy_above_hull_meV_per_atom": 93, "magnetic_order": "none"}, "notes_on_the_results": {"notes": ["Within 1.5 eV of the Fermi level the density of states, per eV and atom and averaged over about 0.1 eV, is highest (0.76) at the lower end of that range. Within 1.5 eV of the Fermi level it is lowest (0.28) at −0.30 eV."]}, "run_times": {"this_property": ["Our DFT code, r²SCAN single point with density of states (10 atoms, 8×8×8 k-mesh, 14×14×14 k-mesh for the density of states): 2.1 min on 16 vCPUs (Intel Xeon)."]}}